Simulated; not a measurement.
{"formula": "NiPS4", "space_group": "C2/m", "property": "magnetic moments under pressure", "method": {"name": "r²SCAN+rVV10, from cells of slightly less and more volume with the shape and atoms relaxed, at 0 K", "program": "dft", "known_error": "In our tests of r²SCAN on three strongly magnetic metals, the net moment's fall with pressure was within 12% of the measured one in two of them, but three times too small in YFe₂, and in 29 crystals whose d ln m/d ln V was 1 or more, another meta-GGA found no magnetic order in half, and typically differed by a factor of two in the rest."}, "notes": ["Its molecules, chains or layers are only weakly bound to one another, so the modulus, and any slope per GPa, is rough.", "The remaining notes are on the crystal's structure and ground state.", "Without a U, r²SCAN+rVV10 can turn an insulating sulfide or selenide with moments into a metal, as r²SCAN did GaV₄S₈ in our tests, though most such metals had no gap in HSE06 either.", "r²SCAN+rVV10 can give a metal moments that are too large, or that the real one lacks, and can choose the wrong order."], "caution": "The crystal's structure or ground state is in some doubt; see the notes after the results.", "structure": {"cell": {"a": 12.619, "b": 3.256, "c": 5.602, "beta": 115.15}, "sites": [["Ni", "2a", 0, 0, 0], ["P", "2d", 0, 0.5, 0.5], ["S", "4i", 0.1144, 0, 0.7747], ["S", "4i", 0.3901, 0, 0.716]], "relaxed_in": "r²SCAN+rVV10", "starting_structure": "a calculated one from the Alexandria database"}, "values": {"log_moment_slope_with_log_volume": 0.07, "hydrostatic_bulk_modulus_GPa": 30.3}, "ground_state": {"method": "r²SCAN+rVV10", "program": "dft", "energy_above_hull_meV_per_atom": 94, "magnetic_order": "ferromagnetic", "kind_of_order_is_decided_in_this_method": false}, "notes_on_the_results": {"notes": ["With 2% less and more volume (steps of 0.02 in ln V), and the shape and atoms relaxed, in the same magnetic order, the pressure changes by +0.68 and −0.53 GPa, which is a bulk modulus of 30.3 GPa. Each 1% of volume changes a by 0.71%, b by 0.08% and c by 0.07%, and the angles too.", "The integral of the spin density's size, which is 0.19 μB per atom, changes by −0.15% when squeezed and by +0.14% when stretched, so d ln m/d ln V is 0.07. The net moment doesn't change.", "The remaining notes are on the crystal's structure and ground state.", "The magnetic order is undecided, since the lowest states are too close to rank with confidence."]}, "run_times": {"this_property": ["r²SCAN+rVV10 relaxation in a fixed cell, 7 runs (6 atoms, 972 k-points, spin-polarised): from 12 s (2 steps) to 55 s (4 steps) on 16 vCPUs, summing to 3.3 min."]}}